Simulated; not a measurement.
{"formula": "Co3Al4", "space_group": "R-3m", "property": "magnetic ground state among collinear orders", "method": {"name": "r²SCAN", "program": "dft", "known_error": "On metals of V to Ni other than oxides and halides in our tests, it told rightly whether a magnet has a net moment or is an antiferromagnet in 82 of 96, made strong magnets' net moments 14% too large on average, and gave moments to 13 of 22 that have no magnetic order. Its competing phases and elements may have used any of our builds. Put on one zero, their energies agreed within 0.13 meV per atom in nine of ten, but about one magnetic run in fifty ended in another state."}, "notes": ["The moments are spins alone, and a site's is that within a sphere whose radius is about 0.4 of its atom's shortest bond.", "A label such as Co1 counts that element's sites, in the structure's order.", "Moments that are too large can reverse the polarisation's sign, as they do in iron.", "r²SCAN puts the magnetic metals Cr, Fe and Co too low in energy beside many of their compounds, so one that has been made can seem unstable, most of all where that element is among its competing phases.", "In our tests r²SCAN made most magnetic metals' net moments too large, a few by over half. A weak moment can be several times too large, and even a large one may not be real."], "caution": "Some of these results are doubtful; see the notes after them.", "structure": {"cell": {"a": 4.083, "c": 17.849}, "sites": [["Co", "3a", 0, 0, 0], ["Co", "6c", 0, 0, 0.4335], ["Al", "6c", 0, 0, 0.1333], ["Al", "6c", 0, 0, 0.2923]], "relaxed_in": "r²SCAN", "starting_structure": "a calculated one from the Open Quantum Materials Database"}, "values": {"magnetic_order": "ferromagnetic", "kind_of_order_is_decided_in_this_method": true, "net_moment_μB_per_formula_unit": 2.99, "magnetisation_T": 0.41, "site_moments_μB": {"Co1": 0.95, "Co2": 1.23}, "spin_polarisation_at_fermi_level_percent": -24, "list_of_orders": [{"order": "parallel spins", "energy_meV_per_magnetic_atom": 0}, {"order": "spins opposed in none of the Co2–Co2 pairs at 2.38 Å, 1/6 of the Co1–Co2 pairs at 2.96 Å and 1/3 of the Co2–Co2 pairs at 4.28 Å", "energy_meV_per_magnetic_atom": 30}, {"order": "spins opposed in all of the Co2–Co2 pairs at 2.38 Å, none of the Co1–Co2 pairs at 2.96 Å and none of the Co2–Co2 pairs at 4.28 Å", "energy_meV_per_magnetic_atom": 44}]}, "ground_state": {"method": "r²SCAN", "program": "dft", "energy_above_hull_meV_per_atom": 69}, "notes_on_the_results": {"notes": ["By their coarse meshes of k-points, the list's energies can be several meV off.", "The polarisation is averaged over about 0.1 eV, and is negative since it favours the minority spin.", "This is the lowest state found from 12 collinear starts. The list's distances and energies, per Co, are from rougher runs with fewer k-points, on the structure relaxed from parallel spins. With the two compared states relaxed and with the full k-points, the best other state (spins opposed in all of the Co2–Co2 pairs at 2.38 Å, 1/3 of Co1–Co2 at 2.96 Å and 2/3 of Co2–Co2 at 4.28 Å) lies 15.5 meV per Co higher. The list leaves out further states, from +46 up.", "The best other state, which lay at +59 meV per Co in the rougher runs, has relaxed into a structure that differs from the ground state's by a strain of up to 2.0% and shifts of up to 0.10 Å. A start with parallel spins that is relaxed from there reaches no clearly lower form."]}}